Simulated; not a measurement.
{"formula": "C7H2Ag2O6", "space_group": "C2/c", "property": "Seebeck coefficient against doping and temperature", "of": {"carriers": "electrons"}, "method": {"name": "Boltzmann equation at a constant relaxation time, on HSE06's bands with spin–orbit coupling, as our own script fitted them to its levels and r²SCAN's", "program": "The DFT code and BoltzTraP2 26.3.1", "known_error": "In our only tests with gaps over 1 eV in r²SCAN, on three oxides and TiCoSb, whose gaps reach 2.2 eV, it fell short of all 14 measured coefficients, typically by a third. Our checks add no k-points between the lines that a note describes, so a value can occasionally be off by several times what they show, above all where many bands cross near an edge, as in a supercell."}, "notes": ["Each mass is that of one parabolic band with as many electrons and the same conductivity or Seebeck coefficient.", "The values without an axis are for grains of all orientations side by side. In so low a symmetry the axes are the conductivity's principal ones, which are found anew at each doping and temperature.", "While one sign of carrier conducts, the coefficient depends on how the relaxation time changes with energy, and not on its length. The second set of values has scattering in proportion to the density of states, which in doped crystals missed measurements by more, nearly always falling short, and sometimes had the wrong sign.", "Doping only moves the Fermi level in the static crystal's bands, which is crude at 10²¹ per cm³. Phonon drag and polarons are left out, and whether the crystal can be so doped or so heated isn't calculated.", "The remaining notes are on the crystal's structure and ground state.", "r²SCAN+rVV10 puts Cu's and Ag's filled d levels too high, so such a compound's gap is typically 0.8 to 1.5 eV too narrow, and can close."], "caution": "Some of these results are doubtful; see the notes after them.", "values": {"net_doping_per_cm3": [1e+18, 1e+19, 1e+20, 1e+21], "seebeck_coefficient_microvolt_per_K": {"300 K": [-784, -586, -387, -188], "600 K": [-818, -620, -421, -220], "900 K": [-833, -635, -436, -234]}, "seebeck_coefficient_with_scattering_by_density_of_states_microvolt_per_K": {"300 K": [-785, -587, -389, -197], "600 K": [-882, -684, -486, -292], "900 K": [-914, -716, -518, -319]}, "seebeck_coefficient_by_axis_microvolt_per_K": {"best conducting": {"300 K": [-793, -595, -396, -198], "600 K": [-827, -629, -430, -229], "900 K": [-842, -644, -445, -244]}, "second": {"300 K": [-767, -568, -370, -169], "600 K": [-798, -600, -401, -199], "900 K": [-811, -613, -414, -211]}, "third": {"300 K": [-766, -568, -370, -172], "600 K": [-796, -597, -398, -195], "900 K": [-805, -607, -408, -204]}}, "conductivity_over_relaxation_time_1e18_per_ohm_m_s": {"300 K": [0.0032, 0.032, 0.32, 3.0], "600 K": [0.0024, 0.024, 0.24, 2.2], "900 K": [0.0019, 0.019, 0.19, 1.8]}, "conductivity_over_relaxation_time_by_axis_1e18_per_ohm_m_s": {"best conducting": {"300 K": [0.0062, 0.062, 0.62, 6.0], "600 K": [0.0049, 0.049, 0.49, 4.7], "900 K": [0.0042, 0.042, 0.42, 4.0]}, "second": {"300 K": [0.0022, 0.022, 0.22, 2.0], "600 K": [0.0014, 0.014, 0.14, 1.3], "900 K": [0.001, 0.01, 0.1, 0.95]}, "third": {"300 K": [0.0012, 0.012, 0.12, 1.1], "600 K": [0.00077, 0.0077, 0.077, 0.71], "900 K": [0.00056, 0.0056, 0.056, 0.51]}}, "fermi_level_above_the_conduction_band_bottom_eV": {"300 K": [-0.19, -0.13, -0.07, 0.0], "600 K": [-0.41, -0.3, -0.18, -0.05], "900 K": [-0.65, -0.47, -0.29, -0.1]}, "conductivity_mass_in_electron_masses": {"300 K": [8.7, 8.8, 8.8, 9.4], "600 K": [12, 12, 12, 13], "900 K": [15, 15, 15, 15]}, "seebeck_mass_in_electron_masses": {"300 K": [9.5, 9.5, 9.4, 8.7], "600 K": [6.2, 6.2, 6.1, 5.7], "900 K": [4.6, 4.6, 4.6, 4.3]}, "highest_power_factor_over_relaxation_time_1e10_W_per_m_K2_s": {"300 K": 11, "600 K": 11, "900 K": 10}, "doping_at_that_power_factor_per_cm3": {"300 K": 1e+21, "600 K": 1e+21, "900 K": 1e+21}, "seebeck_coefficient_at_that_power_factor_microvolt_per_K": {"300 K": -188, "600 K": -220, "900 K": -234}, "gap_of_these_bands_eV": 3.05}, "structure": {"cell": {"a": 3.918, "b": 16.32, "c": 11.227, "beta": 97.4}, "sites": [["Ag", "8f", 0.1927, 0.2039, 0.3825], ["H", "8f", 0.2626, 0.4719, 0.5897], ["C", "4e", 0, 0.5452, 0.25], ["C", "8f", 0.1426, 0.4154, 0.1653], ["C", "8f", 0.1425, 0.4982, 0.1598], ["C", "8f", 0.18, 0.1424, 0.9112], ["O", "4e", 0, 0.3744, 0.25], ["O", "4e", 0, 0.6225, 0.25], ["O", "8f", 0.0453, 0.1116, 0.9959], ["O", "8f", 0.1707, 0.2163, 0.8783]], "relaxed_in": "r²SCAN+rVV10", "starting_structure": "a measured one from the Crystallography Open Database"}, "ground_state": {"method": "r²SCAN+rVV10", "program": "dft", "energy_above_hull_meV_per_atom": 276, "magnetic_order": "none"}, "notes_on_the_results": {"notes": ["The electrons are so heavy that they may hop rather than move in bands, which the calculation assumes.", "The bands are r²SCAN's, corrected by a fit to HSE06's own levels at 36 k-points. Near the edges the fit misses a point that is left out of it by about 4 meV, on average.", "The bands have a gap of 3.05 eV, against a gap of 1.89 eV in r²SCAN with spin–orbit coupling.", "Within 0.3 eV of their bottom, the conduction bands have minima at a point near k = (0.18, 0.99, 0.39) (2 valleys) and at a point near k = (0.25, 1, −0.39) (2 valleys, 0.03 eV higher). Here k is in the reciprocal axes of the conventional cell. Valleys with a barrier of under 15 meV between them count as one. Where two bands cross, the interpolation can make the crossing look like a valley.", "The sums count the calculated bands' states within 1.2 eV of the band edges, with BoltzTraP2's limit on the Fermi function's argument (fd._FD_XMAX) set to 60. For the second set, our script finds the mean squared velocity at each energy in bins of 0.005 meV, on up to eight randomly shifted k-meshes.", "BoltzTraP2 interpolated the bands from 347 k-points that symmetry leaves distinct, and misses further points near the edges by about 2 meV. The crystal's lattice planes lie up to 11.1 Å apart, so each k-point near a band edge was put on a line of 12 across the zone, at right angles to those planes. As a check, the sums were repeated with lines of half as many, and with a Fourier series that is smoother from one line to the next, each time with other random shifts. That changes the given tables of Seebeck coefficients and conductivities by 5% or less, with a coefficient's size taken as at least 86 μV/K and at most 500.", "The highest power factor is sought among the dopings of 10¹⁷ to 10²¹ per cm³ that give the coefficient the carriers' own sign, and leave the Fermi level within 0.5 eV of the gap. At 300, 600 and 900 K it is still rising at one of those limits.", "The remaining notes are on the crystal's structure and ground state.", "Its volume ends 6% smaller and its cell's c ends 6% shorter than in the measured structure from which it began."]}, "run_times": {"this_property": ["r²SCAN single point (34 atoms, 24 k-points): 12 s on 4 vCPUs (AMD EPYC).", "r²SCAN single point (34 atoms, 120 k-points): 15 s on 16 vCPUs (AMD EPYC).", "r²SCAN single point with band energies, 3 runs (34 atoms, 24 k-points): from 9 s (bands at 30 k-points) to 18 s (bands at 84 k-points) on 16 vCPUs (AMD EPYC), summing to 39 s.", "r²SCAN+SOC single point with band energies, 4 runs (34 atoms, 24 k-points): from 19 s (bands at 6 k-points) to 61 s (bands at 71 k-points) on 16 vCPUs, summing to 2.4 min.", "Gaussian-process model of a hybrid's correction to the bands, 3 runs: 1 s each on 4 vCPUs (Intel Xeon), summing to 3 s.", "HSE06+SOC single point with band energies, 3 runs (34 atoms, 10 k-points, light settings): from 90 s (bands at 9 k-points) to 3.1 min (bands at 12 k-points) on 32 vCPUs (Intel Xeon), summing to 7.6 min.", "r²SCAN+SOC single point with band energies, 4 runs (34 atoms, 24 k-points): from 53 s to 3.2 min (both of those: bands at 65 k-points) on 16 vCPUs (Intel Xeon), summing to 8.9 min.", "BoltzTraP2, band interpolation and Boltzmann transport, 3 runs (34 atoms, 14 bands): from 14 s (176 irreducible k-points) to 19 s (347 irreducible k-points) on 4 vCPUs (AMD EPYC), summing to 51 s.", "BoltzTraP2, band interpolation and search for valleys (34 atoms, 14 bands, 91 irreducible k-points): 3 s on 4 vCPUs (AMD EPYC).", "Together these used 7.4 vCPU-hours."]}}